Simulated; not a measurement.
{"formula": "Ca2Ge", "space_group": "Fm-3m", "property": "self-trapping of a carrier as a small polaron", "of": {"carrier": "hole"}, "method": {"name": "r²SCAN supercell at one k-point, searched from several distortions in PBEsol, with the carrier's self-interaction avoided by taking its energy from an orbital of the distorted, neutral cell and its forces from a run with a twentieth of it, and corrected for the cell's size", "program": "VASP 6.6.1, with our DFT code for the permittivities, and pydefect 0.10.1 for the correction", "known_error": "In 34 cases in oxides and halides, of which only three were free holes, it agreed with measurement on whether a carrier traps itself."}, "caution": "Some of these results are doubtful; see the notes after them.", "structure": {"cell": {"a": 7.172}, "sites": [["Ca", "8c", 0.25, 0.25, 0.25], ["Ge", "4a", 0, 0, 0]], "relaxed_in": "r²SCAN", "starting_structure": "a calculated one from the Materials Project"}, "values": {"trapping_energy_eV": null}, "ground_state": {"method": "r²SCAN", "program": "our DFT code", "energy_above_hull_meV_per_atom": 0, "magnetic_order": "none"}, "notes_on_the_results": {"notes": ["The supercell has 48 atoms, and its images lie 12.4 Å apart. In that cell, at one mean-value k-point, away from Γ, VASP relaxed two starting distortions with PBEsol, in which none gave a state that counts as trapped, and then the likeliest of them with r²SCAN. In r²SCAN, at that k-point, the undistorted cell's highest filled orbital is 68% on Ge and 32% on Ca, counting only what lies within spheres about the atoms. The hole's level is the energy of the highest filled orbital of the distorted, neutral cell.", "Self-trapping energy: not settled, since from one starting structure its level reached the other band edge, which a semilocal gap puts too near, and the method can't follow it there.", "In the lowest localised structure that was reached in r²SCAN, by a relaxation that didn't finish, the hole costs 0.10 eV more than a free one at the valence-band top, and its level lies 0.32 eV above that edge. That energy includes anything that the crystal would gain by the same distortion without the hole. These numbers, and the structure below, are only for information and may be wrong.", "42% of its orbital is on one Ge. The Ge's 8 bonds to Ca, of 3.11 Å, lengthen by 0.11 Å.", "These energies already include pydefect's correction for the cell's small size, mostly for the ions' polarisation beyond it. It lowers the hole's energy by 0.06 eV and deepens its level by 0.13 eV, but those parts depend on the supercell. The correction uses a high-frequency permittivity of 9.8, and a static permittivity of 15.9.", "The remaining notes are on the crystal's structure and ground state.", "At its size, the gap in r²SCAN is typically 20 to 40% too narrow, by our tests, and can be under half the real one."]}, "run_times": {"this_property": ["Our DFT code, r²SCAN single point (3 atoms, 5×5×5 k-mesh): 4 s on 4 vCPUs (Intel Xeon).", "Our DFT code, r²SCAN DFPT Γ-point phonons, permittivity and Born charges with their ground state (3 atoms, 6×6×6 k-mesh, further k-points of its own for the field's response): 25 s on 4 vCPUs (Intel Xeon).", "pydefect, finite-size charge corrections: 2 s on 4 vCPUs (Intel Xeon)."]}}